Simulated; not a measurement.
{"formula": "Na3AgO2", "space_group": "Ibam", "property": "doping limits", "method": {"name": "r²SCAN supercells of the charged native defects, at one k-point, corrected for their size, and set against HSE06's band edges", "program": "VASP 6.6.1, with our DFT code for the band edges and the permittivity, and pydefect 0.10.1 for the correction", "known_error": "Where two crystals' limits differed by 0.75 eV or more, the one with the lower value had reached the higher measured carrier density in 26 of 26 p-type pairs, mostly against three oxides, and 36 of 47 n-type ones, and in wide gaps the limits can be too hopeful by 0.7 eV or more."}, "notes": ["The limits are from vacancies of Na, Ag and O; interstitial Na, Ag and O; the antisites O on Na, O on Ag, Na on O and Ag on O. Net charges are in brackets, with any spin. With its electrons paired, each is taken at its usual charges, or, if it has none, at growing charges of both signs, up to one that is too great for it, and beyond 4 only as far as its ions' full charges lead. Unpaired electrons are tried where one of those states has a level for them. A listed state needn't be the defect's stable one anywhere in the gap, and at a high charge may include carriers that the host traps beside it. The supercell has 60 atoms, and its images lie 10.2 Å apart. There, at one mean-value k-point, away from Γ, VASP relaxed 54 defect structures with PBEsol, and then, with r²SCAN, each defect's best at each charge that it held. A relaxation stops, often at its first step in the second functional, once it is predicted to gain under 4 meV more in the first or 8 meV in the second, and that gain is counted. One that runs out of steps may have up to 50 meV left. The size correction (after Kumagai and Oba) uses a static permittivity of 6.8 to 7.1 by axis.", "A limit is the Fermi level at which the first of these native defects costs nothing, and says nothing of whether a dopant dissolves or is shallow.", "The remaining notes are on the crystal's structure and ground state.", "r²SCAN puts Cu's and Ag's filled d levels too high, so such a compound's gap is typically 0.8 to 1.5 eV too narrow, and can close."], "caution": "The crystal's structure or ground state is in some doubt; see the notes after the results.", "values": {"host_band_gap_eV": 2.28, "p_type_limit_above_valence_band_eV": -1.06, "n_type_limit_below_conduction_band_eV": 0.47, "growth_for_these_limits": "the best for each doping", "are_only_lower_bounds": true}, "structure": {"cell": {"a": 5.432, "b": 10.843, "c": 5.882}, "sites": [["Na", "4a", 0, 0, 0.25], ["Na", "8g", 0, 0.2604, 0.25], ["Ag", "4d", 0.5, 0, 0], ["O", "8j", 0.2258, 0.1353, 0]], "relaxed_in": "r²SCAN", "starting_structure": "a measured one from the Crystallography Open Database"}, "ground_state": {"method": "r²SCAN", "program": "our DFT code", "energy_above_hull_meV_per_atom": 0, "magnetic_order": "none"}, "notes_on_the_results": {"notes": ["Aligned by the mean electrostatic potential, HSE06's valence-band top lies 0.53 eV below r²SCAN's, and its conduction-band bottom 0.20 eV above r²SCAN's, whose gap is 1.55 eV with the supercell's settings. The chemical potentials are bounded by the crystal's competing phases, calculated in our DFT code with r²SCAN at 0 K, and by O₂ at 1000 K and 1 bar, with free energies from CODATA and the NIST-JANAF tables. Any lower form of its own formula is ignored.", "p-type limit: −1.06 eV, counted from the valence-band top into the gap, and so inside the band. Only with the Fermi level there would the O vacancy (2+) cost nothing. This is in the growth that favours p-type doping most, with chemical potentials, counted from the elements at 0 K, of −1.48 eV for Na, −0.32 eV for Ag and −1.10 eV for O, in equilibrium with O₂ gas at 1000 K and 1 bar and solid Na₂O from the Materials Project.", "In that growth, with the Fermi level at the valence-band top, the formation energies, in the order in which the donors would pin it, are 2.12 eV for the O vacancy (2+), 1.17 eV for interstitial Na (+), 4.49 eV for Na on O (3+), 3.91 eV for Na on O (2+, spin 1/2), 2.02 eV for the O vacancy (+, spin 1/2), 2.39 eV for interstitial Ag (+), 3.50 eV for Ag on O (+) and 4.21 eV for Na on O (+). Where a defect costs more at a greater charge, by these energies it never takes that charge with the Fermi level in the gap. Around the O vacancy (2+), its nearest Ag (at first 2.09 Å away) moves about 0.05 Å outwards, and its 6 nearest Na (at first 2.35 to 2.41 Å away) move about 0.3 Å outwards.", "n-type limit: 0.47 eV, counted from the conduction-band bottom into the gap. With the Fermi level there, the Na vacancy (−) costs nothing. This is in the growth that favours n-type doping most, with chemical potentials, counted from the elements at 0 K, of −1.17 eV for Na, 0.00 eV for Ag and −1.73 eV for O, in equilibrium with elemental Ag and solid Na₂O from the Materials Project.", "In that growth, with the Fermi level at the conduction-band bottom, the formation energies, in the order in which the acceptors would pin it, are −0.47 eV for the Na vacancy (−), −0.12 eV for the Ag vacancy (−), 1.18 eV for interstitial O (2−), 2.36 eV for O on Na (3−), 1.72 eV for O on Na (2−, spin 1/2), 2.74 eV for O on Ag (3−), 1.87 eV for O on Ag (2−, spin 1/2), 0.98 eV for interstitial O (−, spin 1/2), 1.34 eV for O on Ag (−), 1.59 eV for O on Na (−) and 4.89 eV for Ag on O (−). Where a defect costs more at a greater charge, by these energies it never takes that charge with the Fermi level in the gap. Around the Na vacancy (−), its 4 nearest O (at first 2.35 to 2.38 Å away) move about 0.15 Å outwards, and its 3 nearest Na (at first 2.73 to 2.82 Å away) move by 0.2 to 0.4 Å inwards.", "O on Na (+), O on Ag (+), Ag on O (3+) and Ag on O (2+) are left out, since each doesn't hold that charge here, and takes electrons from the valence band or from distant atoms. Na on O (−), Ag on O (3−) and Ag on O (2−) are left out, since each doesn't hold that charge here, and gives electrons to the conduction band or to distant atoms. Whether a defect holds a charge was tested only in PBEsol or r²SCAN, so a state that is left out might be held with the Fermi level between r²SCAN's band edge and HSE06's. The p-type limit lies beyond r²SCAN's own band edge, so such a state could pin the Fermi level sooner. Ag on Na wasn't calculated, being neutral at the ions' usual charges. But such an added ion may take another charge, so a limit may be too hopeful. A hole or an electron in a wide orbital that is made of a band's own states is taken to move with that band's edge from r²SCAN to HSE06. The formation energies above include that change, which is 0.40 eV for Ag on O (−). Far inside a band, a charge state that wasn't calculated can form first. So may one that the defect doesn't hold at the band's edge. Such a limit can therefore be too hopeful, by up to about 1 eV.", "The remaining notes are on the crystal's structure and ground state.", "Learned potentials relaxed some other structures of this formula and put them higher, and DFT didn't calculate them, so one may still be lower."]}, "run_times": {"this_property": ["Our DFT code, r²SCAN single point (12 atoms, 72 k-points): 8 s on 4 vCPUs (AMD EPYC).", "Our DFT code, HSE06 single point with band energies (12 atoms, 75 k-points, bands at 1 k-point): 37 s on 16 vCPUs (AMD EPYC).", "Our DFT code, r²SCAN single point with band energies (12 atoms, 135 k-points, bands at 4 k-points): 12 s on 4 vCPUs (AMD EPYC).", "Our DFT code, r²SCAN DFPT Γ-point phonons, permittivity and Born charges with their ground state (12 atoms, 96 k-points, further k-points of its own for the field's response): 38 s on 16 vCPUs (AMD EPYC).", "pydefect, finite-size charge corrections, 73 runs: 2 to 3 s each on 4 vCPUs, summing to 2.6 min.", "Its runs, timed or not, include those on the perfect crystal, and any on an element, but not those behind its hull of competing phases."]}}